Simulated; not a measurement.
{"formula": "Nb2Fe3Sn", "space_group": "P6_3/mmc", "property": "electric field gradients and quadrupole couplings", "method": {"name": "r²SCAN", "program": "dft", "known_error": "In our tests on 74 crystals, none a known magnet or with a U, 83 quadrupole couplings lay typically 10% from the measured ones, but small ones can be far off, and in four salts with nearly degenerate d orbitals Fe's Mössbauer splittings were mostly 1.6 to 3 times too large."}, "notes": ["The gradients are for atoms at rest. Vzz is the tensor's principal value of largest size. A coupling is the size of eQVzz/h, for the isotope's tabulated quadrupole moment Q (Stone, IAEA, INDC(NDS)-0833, 2021).", "Spin–orbit coupling is left out, which can move the gradients at and beside Sn. In our tests it moved some heavy elements' by next to nothing, and Bi's in Bi₂Se₃ by over half.", "The gradients are those of the magnetic state, whose order, uneven filling of the orbitals or slight distortion can give a site a gradient or an asymmetry that the structure's symmetry forbids. Where it makes a site's atoms differ, the largest is given. An NQR line leaves out the hyperfine field of that order, which would split it.", "The remaining notes are on the crystal's structure and ground state.", "r²SCAN puts the magnetic metals Cr, Fe and Co too low in energy beside many of their compounds, so one that has been made can seem unstable, most of all where that element is among its competing phases.", "r²SCAN can give a metal moments that are too large, or that the real one lacks, and can choose the wrong order."], "caution": "Some of these results are doubtful; see the notes after them.", "values": {"sites": {"Nb": {"Vzz_1e21_V_per_m2": -3.02, "asymmetry": 0.0, "Vzz_axis": "along c (towards a neighbouring Nb)", "isotope": "93Nb", "quadrupole_coupling_size_MHz": 23.4, "highest_NQR_line_MHz": 3.9}, "Fe": {"Vzz_1e21_V_per_m2": -4.28, "asymmetry": 0.63}, "Sn": {"Vzz_1e21_V_per_m2": -2.25, "asymmetry": 0.0}}}, "structure": {"cell": {"a": 4.978, "c": 8.506}, "sites": [["Nb", "4f", "1/3", "2/3", 0.0657], ["Fe", "6h", 0.8243, 0.6486, 0.25], ["Sn", "2a", 0, 0, 0]], "relaxed_in": "r²SCAN", "starting_structure": "a calculated one from the Alexandria database"}, "ground_state": {"method": "r²SCAN", "program": "dft", "energy_above_hull_meV_per_atom": 58, "magnetic_order": "antiferromagnetic"}, "notes_on_the_results": {"notes": ["By Löwdin's projections, Nb's d orbitals hold 4.43 electrons, and dxy + dx²−y² − (dxz + dyz)/2 − dz² is +0.04, with z along the axis of Vzz. These counts move charge from anions to cations, so they compare only between sites with like neighbours, and to about 0.03 electron. A positive imbalance makes Vzz more positive, but uneven p orbitals, which aren't counted, often outweigh it.", "At Fe and Sn, a coarser mesh of k-points may change the gradient by up to a quarter, or by 0.04 × 10²¹ V/m² where it is small."]}, "run_times": {"this_property": ["r²SCAN single point with electric field gradients, 2 runs (12 atoms, spin-polarised): 36 s (600 k-points) and 75 s (1,352 k-points) on 16 vCPUs (AMD EPYC).", "r²SCAN single point (12 atoms, 600 k-points, spin-polarised): 53 s on 16 vCPUs (AMD EPYC).", "Together these used 44 vCPU-minutes."]}}